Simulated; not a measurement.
{"formula": "RhB", "space_group": "P6_3/mmc", "property": "Seebeck coefficient against doping and temperature", "of": {"carriers": "holes"}, "method": {"name": "Boltzmann equation at a constant relaxation time, on r²SCAN's bands with spin–orbit coupling", "program": "The DFT code and BoltzTraP2 26.3.1", "known_error": "In our tests on six undoped semimetals at 300 K, it had the wrong sign in four, and missed the measured coefficients by 9 to 177 μV/K. In later tests with the DFT code on ScAs and WSi₂, whose bands overlap by over 1 eV, it had the right signs, and missed their small coefficients by up to 7 μV/K. Our only test on a doped crystal whose bands overlap by over 0.1 eV in r²SCAN was Cu₃SbSe₄, which is really a semiconductor, and there it missed measured coefficients by up to 340 μV/K."}, "notes": ["Each mass is that of one parabolic band with as many holes and the same conductivity or Seebeck coefficient. Those are of the holes alone, and count the undoped crystal's own among them.", "The values without an axis are for grains of all orientations side by side.", "While one sign of carrier conducts, the coefficient depends on how the relaxation time changes with energy, and not on its length. The second set of values has scattering in proportion to the density of states, which in doped crystals missed measurements by more, nearly always falling short, and sometimes had the wrong sign. Among undoped semimetals it had the measured sign in CoSi, NbP, NbAs, TaAs and ScAs, but on r²SCAN's bands not in Fe₂VAl.", "Doping only moves the Fermi level in the static crystal's bands, which is crude at 10²¹ per cm³. Phonon drag and polarons are left out, and whether the crystal can be so doped or so heated isn't calculated."], "caution": "Some of these results are doubtful; see the notes after them.", "values": {"net_doping_per_cm3": [1e+18, 1e+19, 1e+20, 1e+21], "seebeck_coefficient_microvolt_per_K": {"300 K": [0, 0, 0, 0], "600 K": [0, 0, 0, 0], "900 K": [0, 0, 0, 0]}, "seebeck_coefficient_with_scattering_by_density_of_states_microvolt_per_K": {"300 K": [0, 0, 0, -1], "600 K": [1, 1, 1, -1], "900 K": [1, 1, 0, -1]}, "seebeck_coefficient_by_axis_microvolt_per_K": {"a": {"300 K": [1, 1, 2, 1], "600 K": [3, 3, 4, 3], "900 K": [5, 5, 5, 5]}, "c": {"300 K": [-2, -2, -2, -2], "600 K": [-4, -4, -4, -5], "900 K": [-7, -7, -7, -9]}}, "conductivity_over_relaxation_time_1e18_per_ohm_m_s": {"300 K": [470, 470, 470, 470], "600 K": [470, 470, 470, 470], "900 K": [470, 470, 470, 470]}, "conductivity_over_relaxation_time_by_axis_1e18_per_ohm_m_s": {"a": {"300 K": [430, 430, 430, 440], "600 K": [430, 430, 430, 440], "900 K": [430, 430, 430, 440]}, "c": {"300 K": [560, 560, 560, 550], "600 K": [560, 560, 560, 540], "900 K": [560, 560, 550, 540]}}, "undoped_seebeck_coefficient_microvolt_per_K": {"300 K": 0, "600 K": 0, "900 K": 0}, "undoped_seebeck_coefficient_with_scattering_by_density_of_states_microvolt_per_K": {"300 K": 0, "600 K": 1, "900 K": 1}, "undoped_seebeck_coefficient_by_axis_microvolt_per_K": {"a": {"300 K": 1, "600 K": 3, "900 K": 5}, "c": {"300 K": -2, "600 K": -4, "900 K": -7}}, "undoped_conductivity_over_relaxation_time_1e18_per_ohm_m_s": {"300 K": 470, "600 K": 470, "900 K": 470}, "undoped_conductivity_over_relaxation_time_by_axis_1e18_per_ohm_m_s": {"a": {"300 K": 430, "600 K": 430, "900 K": 430}, "c": {"300 K": 560, "600 K": 560, "900 K": 560}}, "undoped_carriers_of_each_sign_per_cm3": {"300 K": 3e+21, "600 K": 3e+21, "900 K": 3.1e+21}, "fermi_level_below_the_valence_band_top_eV": {"300 K": [1.01, 1.01, 1.02, 1.09], "600 K": [1.01, 1.01, 1.02, 1.09], "900 K": [1.01, 1.01, 1.02, 1.09]}, "conductivity_mass_in_electron_masses": {"300 K": [0.28, 0.28, 0.28, 0.31], "600 K": [0.28, 0.28, 0.29, 0.31], "900 K": [0.29, 0.29, 0.29, 0.31]}, "seebeck_mass_in_electron_masses": {"300 K": [0.42, 0.42, 0.43, 0.41], "600 K": [0.44, 0.44, 0.44, 0.44], "900 K": [0.45, 0.45, 0.45, 0.44]}, "highest_power_factor_over_relaxation_time_1e10_W_per_m_K2_s": {"300 K": 0.017, "600 K": 0.011, "900 K": 0.00068}, "doping_at_that_power_factor_per_cm3": {"300 K": 4e+20, "600 K": 1e+17, "900 K": 1e+17}, "seebeck_coefficient_at_that_power_factor_microvolt_per_K": {"300 K": 1, "600 K": 0, "900 K": 0}, "overlap_of_these_bands_eV": 1.8}, "structure": {"cell": {"a": 3.361, "c": 4.129}, "sites": [["Rh", "2c", "1/3", "2/3", 0.25], ["B", "2a", 0, 0, 0]], "relaxed_in": "r²SCAN", "starting_structure": "a calculated one from the Materials Project"}, "ground_state": {"method": "r²SCAN", "program": "dft", "energy_above_hull_meV_per_atom": 0, "magnetic_order": "none"}, "notes_on_the_results": {"notes": ["The undoped crystal's own electrons and holes change the coefficient by 10 μV/K or more up to 10²¹ per cm³ at 300 K, up to 10²¹ at 600 K and up to 10²¹ at 900 K, and the second set's often at heavier doping and lower temperature too. Those values hang on the overlap, and on giving electrons and holes the same relaxation time. r²SCAN can close a real gap. HSE06 gives these bands no gap.", "The bands have an overlap of 1.80 eV, against an overlap of 1.78 eV without spin–orbit coupling. A narrow gap or an overlap can change much with the method, and these results with it.", "Within 0.3 eV of their top, the valence bands have maxima at a point near k = (0.22, 0.1, 0) (12 valleys) and at a point near k = (0.28, 0.02, 0) (12 valleys, 0.02 eV lower). Here k is in the reciprocal axes of the conventional cell. Valleys with a barrier of under 15 meV between them count as one.", "BoltzTraP2 interpolated the bands from 590 k-points that symmetry leaves distinct, and misses further points in and around the overlap by about 7 meV.", "If the real crystal has a gap, even HSE06 may leave it too narrow or closed, since the structure was relaxed without one, which can move the bonds that set it.", "The undoped values hang on the overlap, and the coefficient above all on the assumption that electrons and holes have the same relaxation time.", "The highest power factor is sought among the dopings of 10¹⁷ to 10²¹ per cm³ that give the coefficient the carriers' own sign, and leave the Fermi level within 0.5 eV of the overlap. At 600 and 900 K it is still rising at one of those limits. At 300, 600 and 900 K its coefficient is under 100 μV/K in size, so the carriers' own conduction of heat would leave a poor thermoelectric.", "The remaining notes are on the crystal's structure and ground state.", "Learned potentials relaxed some other structures of this formula and put them higher, and DFT didn't calculate them, so one may still be lower."]}, "run_times": {"this_property": ["r²SCAN+SOC single point with band energies (4 atoms, 1,440 k-points, bands at 80 k-points): 13 s on 4 vCPUs (AMD EPYC).", "r²SCAN+SOC single point with band energies, 2 runs (4 atoms, 1,440 k-points): 9 s (bands at 259 k-points) and 15 s (bands at 287 k-points) on 16 vCPUs (AMD EPYC).", "BoltzTraP2, band interpolation and Boltzmann transport (4 atoms, 6 bands, 590 irreducible k-points): 20 s on 4 vCPUs (AMD EPYC).", "BoltzTraP2, band interpolation and search for valleys (4 atoms, 6 bands, 590 irreducible k-points): 14 s on 4 vCPUs (AMD EPYC).", "Together these used 9.5 vCPU-minutes."]}}